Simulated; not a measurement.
{"formula": "HfRu", "space_group": "Pm-3m", "property": "relaxed structure and ground state", "method": {"name": "BEEF-vdW", "program": "VASP 6.6.1", "in_general": "The crystal is relaxed with density functional theory in VASP, a plane-wave PAW code, using BEEF-vdW, a nonlocal van der Waals functional that was trained on molecules, solids and surfaces, with spin. DFT starts from a learned potential's guess (PET-MAD or PET-OMat) where that lies near the starting structure, and from the starting structure too where the guess goes far. A few collinear magnetic orders are tried wherever a moment survives, and the relaxation keeps the starting symmetry unless such an order lowers it. All this is at 0 K, for perfectly ordered crystals, without zero-point energy, spin–orbit coupling or a Hubbard U. VASP gives the energies, forces and stresses, and our own optimiser moves the atoms and the cell, with the stress corrected for the finite cutoff."}, "structure": {"cell": {"a": 3.251}, "sites": [["Hf", "1a", 0, 0, 0], ["Ru", "1b", 0.5, 0.5, 0.5]], "relaxed_in": "BEEF-vdW", "starting_structure": "a measured one from the Crystallography Open Database", "before_relaxation": {"space_group": "Pm-3m", "cell": {"a": 3.233}, "sites": [["Hf", "1a", 0, 0, 0], ["Ru", "1b", 0.5, 0.5, 0.5]]}}, "values": {"volume_Å3_per_atom": 17.18, "density_g_per_cm3": 13.51, "formation_energy_eV_per_atom": -0.807, "band_gap_eV": 0.0, "magnetic_order": "none"}, "measured": ["Measured at an unlisted temperature: a = 3.233 Å (Moscow university chemistry bulletin 27, 96, 1972; COD 1538250). The relaxed volume is 1.7% larger."], "notes_on_the_results": {"notes": ["Relaxed HfRu: space group Pm-3m, 2 atoms in the primitive cell, 17.18 Å³ per atom, 13.51 g/cm³", "Neighbours: Hf has 8 Ru at 2.82 Å and 6 Hf at 3.25 Å. Ru has 8 Hf at 2.82 Å and 6 Ru at 3.25 Å.", "Formation energy: −0.807 eV per atom, from hcp Hf (space group P6_3/mmc) and hcp Ru (space group P6_3/mmc).", "Magnetism: no moments. No lower state came from starting with parallel spins.", "Band gap (BEEF-vdW): none, so it is a metal. Its electrons could fill whole bands, but these overlap the next by at least 1.59 eV. The density of states at the Fermi level, averaged over about 0.1 eV, is 0.20 per eV per atom."]}, "run_times": {"this_calculation": ["VASP, BEEF-vdW single point, 3 runs (2 atoms, light settings): from 7 s (1,024 k-points) to 18 s (1,024 k-points, spin-polarised) on 16 vCPUs, summing to 40 s.", "The learned potential PET-OMat, finite-difference Hessian to precondition DFT's relaxation, 2 runs (2 atoms): 10 to 12 s each on 4 vCPUs (Intel Xeon).", "VASP, BEEF-vdW relaxation, 2 runs (2 atoms, 3 steps): 42 s (1,372 k-points) and 43 s (3,456 k-points) on 16 vCPUs (AMD EPYC).", "VASP, BEEF-vdW single point with band energies (2 atoms, 1,372 k-points, bands at 140 k-points): 12 s on 16 vCPUs (AMD EPYC).", "Together these used 38 vCPU-minutes."]}}